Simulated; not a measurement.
{"formula": "Cu2SnO3", "space_group": "Imm2", "property": "Mössbauer parameters", "of": {"nucleus": "119Sn"}, "method": {"name": "r²SCAN", "program": "dft", "known_error": "In our tests its isomer shifts missed 27 measured ones by 0.12 mm/s on average, and its splittings were typically a quarter off, and too large for tin(II)."}, "notes": ["The parameters are for atoms at rest. Velocities are for the γ ray of 23.87 keV. The splitting has the sign of eQVzz, for the excited level's tabulated quadrupole moment Q of −132 mb (Stone, IAEA, INDC(NDS)-0833, 2021).", "The isomer shift is against CaSnO₃ or SnO₂, from the density at the nucleus by a straight line that is fitted to the measured shifts of 27 sites. How well it ranks similar crystals hasn't been tested.", "Spin–orbit coupling is left out, which can move the gradients at and beside Sn. In our tests it moved some heavy elements' by next to nothing, and Bi's in Bi₂Se₃ by over half.", "The remaining notes are on the crystal's structure and ground state.", "r²SCAN puts Cu's and Ag's filled d levels too high, so such a compound's gap is typically 0.8 to 1.5 eV too narrow, and can close."], "caution": "The crystal's structure or ground state is in some doubt; see the notes after the results.", "structure": {"cell": {"a": 3.398, "b": 11.093, "c": 4.128}, "sites": [["Cu", "4d", 0, 0.2908, 0], ["Sn", "2a", 0, 0, 0.0141], ["O", "2b", 0, 0.5, 0.2587], ["O", "4d", 0, 0.1489, 0.2837]], "relaxed_in": "r²SCAN", "starting_structure": "a guess, made by putting other elements into a known structure and scaling its cell"}, "values": {"sites": {"Sn": {"isomer_shift_mm_per_s": 0.94, "quadrupole_splitting_mm_per_s": -0.67, "Vzz_1e21_V_per_m2": 8.07, "asymmetry": 0.02, "Vzz_axis": "along c"}}}, "ground_state": {"method": "r²SCAN", "program": "dft", "energy_above_hull_meV_per_atom": 345, "magnetic_order": "none"}, "notes_on_the_results": {"notes": ["By Löwdin's projections, Sn's valence shell holds 0.99 s and 1.50 p electrons, of which the p orbital along the axis of Vzz holds 0.47 electrons, and the two across it 0.51 each on average. These counts move charge from anions to cations, so they compare only between sites with like neighbours, and to about 0.03 electron. In our tests an imbalance of under 0.2 electron followed the gradient poorly. In a few test crystals an s electron was worth about +3.6 mm/s of shift, and a p electron −0.4.", "The remaining notes are on the crystal's structure and ground state.", "The crystal's relaxation moved far from the starting structure.", "Another structure of this formula, one built by analogy in space group P6_322, lies 225 meV per atom below the crystal."]}, "run_times": {"this_property": ["r²SCAN single point with electric field gradients (6 atoms, 5,400 k-points): 23 s on 16 vCPUs (AMD EPYC).", "r²SCAN single point with electric field gradients (6 atoms, 2,560 k-points): 35 s on 4 vCPUs (AMD EPYC).", "r²SCAN single point (6 atoms, 1,125 k-points): 18 s on 4 vCPUs (AMD EPYC).", "Together these used 9.7 vCPU-minutes."]}}